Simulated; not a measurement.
{"formula": "Co3Pt", "space_group": "P6_3/mmc", "property": "dilute substitutional solute", "of": {"solute": "Ta"}, "method": {"name": "r²SCAN supercell, relaxed in a fixed cell and corrected for its strain", "program": "dft", "known_error": "In pure non-magnetic metals, plain r²SCAN missed 22 measured heats of solution by 0.13 eV on average and up to 0.5, 32 changes of volume by 0.6 Å³ and up to 3.8, with transition metals' the worst, and 18 bindings with a vacancy by 0.07 eV and up to 0.2, and all three heats at saturation were 0.3 to 0.7 eV too high; no compound was checked; no magnet was checked in this functional."}, "notes": ["One atom of Ta took the place of one of Co or Pt in a ferromagnetic supercell of 64 atoms that repeats every 9.7 Å, and the atoms were relaxed in the fixed cell. Each of two unlike sites was calculated.", "The values leave out spin–orbit coupling.", "The remaining notes are on the crystal's structure and ground state.", "r²SCAN can give a metal moments that are too large, or that the real one lacks, and can choose the wrong order."], "values": {"replaces": "Co", "heat_of_solution_from_its_element_eV": -0.62, "chemical_potential_of_the_replaced_atom_for_that_heat_from_its_element_eV": -0.1, "heat_of_solution_at_saturation_eV": 1.15, "change_of_volume_Å3_per_solute_atom": 7.0, "solute_moment_μB": -0.4}, "structure": {"cell": {"a": 5.194, "c": 4.108}, "sites": [["Co", "6h", 0.8433, 0.6866, 0.25], ["Pt", "2c", "1/3", "2/3", 0.25]], "relaxed_in": "r²SCAN", "starting_structure": "a calculated one from the Materials Project"}, "ground_state": {"method": "r²SCAN", "program": "dft", "energy_above_hull_meV_per_atom": 0, "magnetic_order": "ferromagnetic"}, "notes_on_the_results": {"notes": ["Its heat of solution on Co is −0.62 eV, counted from bcc Ta (space group Im-3m), so dissolving it gives off heat. That is for the growth of the host that favours the solute most, with a chemical potential, counted from the element at 0 K, of −0.10 eV for Co, in equilibrium with solid CoPt from the Materials Project. The heat would be 0.79 eV on Pt, in the growth that favours each. So those differences needn't be site preferences. The Ta prefers the site of Co to that of Pt by 1.71 eV where the host is grown poorest in Co, and the site of Co to that of Pt by 1.31 eV where it is poorest in Pt. At saturation the heat on Co is 1.15 eV, with chemical potentials, counted from the elements at 0 K, of −1.67 eV for Ta and 0.00 eV for Co, in equilibrium with elemental Co and solid TaPt₃ from the Materials Project. The higher the heat at saturation, the less dissolves.", "With the Ta on Co, relaxing moves the nearest atoms: 8 Co by 0.07 Å outwards on average; 4 Pt by 0.04 Å outwards. The Ta ends 0.05 Å off the site, and as nearest neighbours has 8 Co at 2.55 to 2.76 Å and 4 Pt at 2.63 Å. By the cell's stress and the host's bulk modulus, each atom of Ta would swell the crystal by 7.0 Å³, or 58% of a mean atom's volume. For the fixed cell's strain, 0.03 eV has been taken off its energy there. The Ta has a moment of 0.36 μB, against the host's. It changes the crystal's net moment by −4.12 μB.", "On Pt the Ta would change the volume by +0.7 Å³, has a moment of 0.60 μB against the host's, and has 12 Co at 2.61 Å.", "No site between the atoms was calculated. Each cell was relaxed again after the Ta had been pushed 0.3 Å off its place, so that no symmetry could hold it. That gained no more than 0.02 eV. A lower form may still have been missed. Zero-point motion and the entropy of vibrations are left out."]}, "run_times": {"this_property": ["Choice of a supercell: 2 s on 16 vCPUs (AMD EPYC).", "r²SCAN single point (8 atoms, 1,728 k-points, spin-polarised): 2.2 min on 4 vCPUs (Intel Xeon Platinum 8259CL).", "r²SCAN single point (8 atoms, 1,728 k-points, spin-polarised): 62 s on 4 vCPUs (Intel Xeon).", "r²SCAN single point, 7 runs (spin-polarised): from 27 s (8 atoms, 1,728 k-points) to 15 min (64 atoms, 6×6×6 k-mesh) on 16 vCPUs, summing to 34 min.", "r²SCAN relaxation in a fixed cell, 6 runs (64 atoms, 3×3×3 k-mesh, spin-polarised): from 3.5 min (4 steps) to 8.5 min (5 steps) on 16 vCPUs (Intel Xeon), summing to 30 min.", "Together these used 17 vCPU-hours.", "Its runs, timed or not, include those on the perfect crystal, but not any shared ones behind its elements' energies and its competing phases."]}}